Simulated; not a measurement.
{"formula": "KCuSc2S4", "space_group": "Cmcm", "property": "spin–orbit splittings at the band edges", "method": {"name": "r²SCAN with spin–orbit coupling", "program": "dft", "known_error": "In our tests on 11 semiconductors with no atom heavier than tellurium, r²SCAN's split-off energies were typically 5% under the measured ones (in Carrier and Wei, arXiv:cond-mat/0403409), while its gaps are usually too narrow, and its spin splittings have had only one test against measurement (Sakano et al., arXiv:1205.3005)."}, "notes": ["The bands, and so the gap, were made self-consistent with spin–orbit coupling, with no atom moved.", "The crystal has an inversion, which with time reversal keeps every level twofold, so no band's spins are split.", "Coordinates of k are in the reciprocal axes of the conventional cell.", "The remaining notes are on the crystal's structure and ground state.", "r²SCAN puts Cu's and Ag's filled d levels too high, so such a compound's gap is typically 0.6 to 1.1 eV too narrow, and can close."], "structure": {"cell": {"a": 3.781, "b": 12.946, "c": 13.206}, "sites": [["K", "4c", 0, 0.1124, 0.25], ["Cu", "4c", 0, 0.8353, 0.25], ["Sc", "8f", 0, 0.3667, 0.064], ["S", "4a", 0, 0, 0], ["S", "4c", 0, 0.4323, 0.25], ["S", "8f", 0, 0.2605, 0.6054]], "relaxed_in": "r²SCAN", "starting_structure": "a calculated one from the Alexandria database"}, "values": {"r²SCAN_gap_without_the_coupling_eV": 0.91, "r²SCAN_gap_with_the_coupling_eV": 0.9, "valence_top_at": "Γ", "conduction_bottom_at": "zone-boundary point k = (0, 1, 0)", "valence_spin_splitting_meV": 0, "valence_spin_splitting_coefficient_α_eV_Å": 0, "conduction_spin_splitting_meV": 0, "conduction_spin_splitting_coefficient_α_eV_Å": 0}, "ground_state": {"method": "r²SCAN", "program": "dft", "energy_above_hull_meV_per_atom": 8, "magnetic_order": "none"}, "notes_on_the_results": {"notes": ["Without the coupling, neither edge is a threefold level that lies clear of the other bands, so no split-off energy is given."]}, "run_times": {"this_property": ["r²SCAN+SOC single point with band energies (16 atoms, 48 k-points, with a search for the band edges over many further k-points): 26 s on 16 vCPUs (Intel Xeon)."]}}